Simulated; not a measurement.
{"formula": "LaSc3(BO3)4", "space_group": "R32", "property": "phonon spectrum", "method": {"name": "harmonic phonons by finite displacements in r²SCAN", "program": "The DFT code for the forces and phonopy 4.13 for the interpolation, with our own scripts for the force constants and sums", "known_error": "In our tests of r²SCAN on insulators without moments, the highest optical frequency at Γ, without any longitudinal shift, was typically 1.3% from the measured one (91 crystals) and the entropy at 298 K 1.2% (62), with nine in ten within about 6 and 4%, but one soft polar mode was 30% too low."}, "notes": ["The force constants are from frozen waves at 4 distinct wavevectors, on a superlattice that is at least 12 Å across.", "The LO–TO splitting is from Born charges and ε∞ found by perturbation theory with r²SCAN.", "The optical frequencies at Γ are without the shift of the longitudinal modes.", "The sums over the modes are given whether or not the crystal survives to each temperature, and leave out anharmonicity and thermal expansion.", "An instability between the calculated wavevectors could be missed, as could a weak one to a uniform strain.", "The Debye temperature is that of a Debye spectrum with the same mean frequency, and can lie far from the usual one, which rests on the sound waves.", "The dispersion's lines are in the reciprocal axes of the conventional cell, and run from Γ up to the wave that doubles the primitive cell. A point with * is interpolated, which is least sure for the lowest branches, and can make a real mode imaginary. At ζ = 0 the longitudinal modes have their shift for that direction.", "Wavevectors q are in the reciprocal axes of the conventional cell. After ≡ comes the shortest equivalent one.", "The remaining notes are on the crystal's structure and ground state.", "The gap in r²SCAN is typically 20 to 30% too narrow, by our tests."], "values": {"has_imaginary_modes": false, "highest_frequency_cm-1": 1415, "optical_frequencies_at_gamma_cm-1": [29, 76, 76, 148, 148, 162, 170, 171, 171, 180, 201, 227, 227, 246, 246, 246, 271, 276, 276, 294, 294, 298, 329, 329, 330, 369, 370, 370, 382, 382, 421, 421, 454, 580, 580, 624, 624, 624, 627, 659, 659, 696, 734, 734, 740, 958, 971, 971, 985, 1216, 1216, 1237, 1237, 1243, 1277, 1294, 1294], "highest_longitudinal_frequency_at_gamma_cm-1": 1415, "frequencies_at_zone_boundary_cm-1": {"q = (0, 1/2, 1) ≡ (1/2, 1/2, 0)": [35, 47, 97, 121, 134, 146, 159, 173, 180, 183, 198, 208, 222, 224, 235, 240, 242, 250, 268, 276, 291, 303, 312, 317, 329, 336, 342, 356, 363, 365, 375, 377, 388, 409, 423, 465, 583, 587, 595, 608, 622, 635, 648, 656, 700, 731, 744, 750, 965, 972, 972, 982, 1212, 1212, 1226, 1259, 1271, 1295, 1301, 1408], "q = (1/2, 0, 1/2)": [41, 58, 102, 110, 112, 137, 139, 148, 171, 182, 187, 208, 208, 221, 225, 238, 239, 246, 254, 269, 273, 274, 302, 314, 314, 329, 338, 357, 364, 367, 382, 384, 386, 429, 441, 450, 578, 590, 606, 618, 624, 634, 654, 659, 723, 726, 740, 752, 959, 973, 977, 979, 1213, 1232, 1232, 1248, 1258, 1288, 1310, 1350], "q = (0, 0, 3/2) ≡ (0, 1, 1/2)": [90, 97, 97, 120, 120, 144, 144, 152, 199, 203, 203, 210, 229, 229, 242, 242, 262, 268, 268, 285, 285, 301, 317, 338, 338, 339, 344, 360, 361, 361, 379, 379, 400, 440, 440, 447, 578, 578, 584, 611, 611, 635, 642, 642, 714, 714, 739, 752, 963, 975, 979, 979, 1207, 1207, 1214, 1255, 1255, 1342, 1360, 1360]}, "dispersion_cm-1": {"(ζ, 0, 0)": {"ζ = 0": [0, 0, 0, 29, 76, 86, 148, 148, 162, 170, 171, 172, 180, 201, 227, 229, 246, 246, 257, 271, 276, 277, 294, 298, 304, 329, 330, 333, 369, 370, 370, 382, 421, 421, 454, 511, 580, 580, 624, 624, 624, 627, 659, 664, 696, 734, 735, 740, 958, 971, 971, 985, 1216, 1234, 1237, 1243, 1265, 1277, 1294, 1415], "ζ = 3/4*": [34, 79, 92, 108, 135, 144, 154, 169, 180, 191, 202, 217, 221, 233, 234, 241, 244, 257, 267, 268, 282, 294, 309, 320, 326, 333, 340, 350, 356, 363, 375, 380, 390, 420, 436, 466, 572, 587, 592, 611, 623, 640, 649, 655, 700, 731, 736, 759, 963, 972, 976, 980, 1207, 1215, 1224, 1257, 1265, 1292, 1325, 1397], "ζ = 3/2": [35, 47, 97, 121, 134, 146, 159, 173, 180, 183, 198, 208, 222, 224, 235, 240, 242, 250, 268, 276, 291, 303, 312, 317, 329, 336, 342, 356, 363, 365, 375, 377, 388, 409, 423, 465, 583, 587, 595, 608, 622, 635, 648, 656, 700, 731, 744, 750, 965, 972, 972, 982, 1212, 1212, 1226, 1259, 1271, 1295, 1301, 1408]}, "(ζ, ζ, 0)": {"ζ = 0": [0, 0, 0, 29, 76, 86, 148, 148, 162, 170, 171, 172, 180, 201, 227, 229, 246, 246, 257, 271, 276, 277, 294, 298, 304, 329, 330, 333, 369, 370, 370, 382, 421, 421, 454, 511, 580, 580, 624, 624, 624, 627, 659, 664, 696, 734, 735, 740, 958, 971, 971, 985, 1216, 1234, 1237, 1243, 1265, 1277, 1294, 1415], "ζ = 1/3*": [24, 59, 84, 110, 116, 142, 163, 173, 177, 178, 194, 207, 208, 221, 227, 235, 247, 254, 261, 270, 289, 291, 305, 306, 321, 333, 342, 348, 353, 364, 371, 385, 394, 419, 443, 470, 582, 587, 601, 613, 622, 634, 650, 658, 699, 732, 742, 748, 962, 971, 974, 982, 1212, 1216, 1229, 1257, 1273, 1288, 1300, 1410], "ζ = 1/2": [35, 47, 97, 121, 134, 146, 159, 173, 180, 183, 198, 208, 222, 224, 235, 240, 242, 250, 268, 276, 291, 303, 312, 317, 329, 336, 342, 356, 363, 365, 375, 377, 388, 409, 423, 465, 583, 587, 595, 608, 622, 635, 648, 656, 700, 731, 744, 750, 965, 972, 972, 982, 1212, 1212, 1226, 1259, 1271, 1295, 1301, 1408]}, "(0, 0, ζ)": {"ζ = 0": [0, 0, 0, 45, 76, 76, 148, 148, 168, 170, 171, 171, 183, 205, 227, 227, 246, 246, 246, 276, 276, 294, 294, 296, 298, 329, 329, 347, 370, 370, 382, 382, 421, 421, 454, 475, 580, 580, 624, 624, 624, 628, 659, 659, 731, 734, 734, 793, 958, 971, 971, 985, 1216, 1216, 1237, 1237, 1243, 1279, 1294, 1294], "ζ = 3/4*": [46, 85, 94, 99, 123, 149, 149, 168, 190, 191, 198, 201, 206, 229, 234, 237, 247, 248, 266, 269, 273, 284, 300, 307, 323, 331, 347, 348, 359, 368, 368, 378, 385, 414, 451, 460, 567, 588, 594, 613, 626, 646, 655, 658, 706, 732, 736, 775, 962, 971, 978, 978, 1207, 1214, 1228, 1259, 1261, 1273, 1320, 1370], "ζ = 3/2": [90, 97, 97, 120, 120, 144, 144, 152, 199, 203, 203, 210, 229, 229, 242, 242, 262, 268, 268, 285, 285, 301, 317, 338, 338, 339, 344, 360, 361, 361, 379, 379, 400, 440, 440, 447, 578, 578, 584, 611, 611, 635, 642, 642, 714, 714, 739, 752, 963, 975, 979, 979, 1207, 1207, 1214, 1255, 1255, 1342, 1360, 1360]}}, "density_of_states": {"bin_width_cm-1": 100, "percent_of_modes": [5, 13, 19, 17, 5, 4, 9, 7, 0, 7, 0, 0, 10, 3, 0]}, "mean_frequency_cm-1": 520, "mean_frequency_by_element_cm-1": {"La": 118, "Sc": 285, "B": 894, "O": 488}, "debye_temperature_of_the_mean_frequency_K": 998, "widest_gap_cm-1": 220, "branch_groups": [{"branches": 36, "range_cm-1": [0, 511], "kinetic_energy_percent": {"O": 61, "Sc": 24}}, {"branches": 8, "range_cm-1": [566, 664], "kinetic_energy_percent": {"O": 86, "B": 12}}, {"branches": 4, "range_cm-1": [696, 793], "kinetic_energy_percent": {"B": 69, "O": 30}}, {"branches": 4, "range_cm-1": [958, 985], "kinetic_energy_percent": {"O": 99}}, {"branches": 8, "range_cm-1": [1205, 1415], "kinetic_energy_percent": {"B": 73, "O": 27}}], "zero_point_energy_meV_per_atom": 96.8, "vibrational_free_energy_meV_per_atom": {"50 K": 97, "100 K": 95, "200 K": 88, "298 K": 75, "600 K": 5, "1000 K": -139}, "vibrational_entropy_J_per_K_mol_atoms": {"50 K": 1.0, "100 K": 3.6, "200 K": 9.9, "298 K": 15.6, "600 K": 28.7, "1000 K": 40.1}, "isochoric_heat_capacity_J_per_K_mol_atoms": {"50 K": 2.0, "100 K": 6.1, "200 K": 12.2, "298 K": 15.9, "600 K": 21.2, "1000 K": 23.4}, "isochoric_specific_heat_at_298_K_J_per_g_K": 0.625, "mean_on_site_force_constant_N_per_m": {"La": 173, "Sc": 261, "B": 611, "O": 322}, "rms_displacement_along_one_axis_at_298_K_Å": {"La": 0.095, "Sc": 0.074, "B": 0.08, "O": 0.103}, "rms_displacement_along_one_axis_at_0_K_Å": {"La": 0.037, "Sc": 0.041, "B": 0.052, "O": 0.06}, "rms_displacement_by_axis_at_298_K_Å": {"La": {"c": 0.092, "perpendicular to c": 0.096}, "Sc": {"c": 0.081, "perpendicular to c": 0.069}, "B": {"c": 0.09, "perpendicular to c": 0.074}, "O": {"c": 0.115, "perpendicular to c": 0.097}}}, "structure": {"cell": {"a": 9.836, "c": 7.971}, "sites": [["La", "3a", 0, 0, 0], ["Sc", "9d", 0.4513, 0, 0], ["B", "3b", 0, 0, 0.5], ["B", "9e", 0.5508, 0, 0.5], ["O", "9e", 0.1403, 0, 0.5], ["O", "9e", 0.4106, 0, 0.5], ["O", "18f", 0.0208, 0.8075, 0.1824]], "relaxed_in": "r²SCAN", "starting_structure": "a calculated one from the Materials Project"}, "ground_state": {"method": "r²SCAN", "program": "dft", "energy_above_hull_meV_per_atom": 0, "magnetic_order": "none"}, "notes_on_the_results": {"notes": ["The zone's boundary is listed only where a wave doubles the cell. The softest mode there has 45% of its kinetic energy on O and 43% on La. O moves furthest."]}, "run_times": {"this_property": ["r²SCAN single point, 27 runs (20 atoms, 4×4×4 k-mesh): 13 to 35 s each on 4 vCPUs (AMD EPYC), summing to 12 min.", "r²SCAN single point, 75 runs (40 atoms, 32 k-points): 15 to 22 s each on 16 vCPUs (AMD EPYC), summing to 23 min.", "r²SCAN DFPT permittivity and Born charges with their ground state (20 atoms, 54 k-points, further k-points of its own for the field's response): 10 s on 16 vCPUs (AMD EPYC).", "phonopy, phonon spectrum and thermal properties from given force constants (20 atoms): 3 s on 4 vCPUs (AMD EPYC).", "phonopy, phonon density of states from given force constants (20 atoms): 2 s on 4 vCPUs (AMD EPYC).", "phonopy, phonon dispersion from given force constants (20 atoms): 1 s on 4 vCPUs (AMD EPYC).", "Together these used 7.0 vCPU-hours."]}}